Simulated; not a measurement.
{"material": "amorphous Nb₅₉Ti₁₈Ba₁₃Si₁₀ oxide", "nominal_atomic_percent": {"Ba": 4.11, "Nb": 18.64, "O": 68.4, "Si": 3.16, "Ti": 5.69}, "how_its_cells_were_made": "The learned potential PET-MAD-S 1.6 cooled 6 melts of about 99 atoms (starting temperature 3300 to 3700 K) at 72 to 82 K/ps, with its pressure corrected to DFT's, to 45% of their starting temperature, and then to 300 K in a few ps. VASP, in r²SCAN+rVV10 without spin, then relaxed each glass's atoms and volume at 0 K. Springs kept the hot anions from pairing. So fast a quench leaves more disorder than a real glass has, and the composition may really crystallise or unmix.", "cell": "Number 1 of 6. One cell's values scatter about the glass's.", "atoms_in_the_cell": {"Ba": 4, "Nb": 18, "O": 67, "Si": 3, "Ti": 6}, "structure": {"method": "A learned potential's quench, last relaxed in r²SCAN+rVV10 by our DFT code.", "cubic_cell_side_angstrom": 11.06, "positions_angstrom": {"Ba": [[8.09, 8.43, 0.21], [5.64, 1.91, 5.83], [1.02, 6.55, 10.39], [1.16, 2.61, 4.81]], "Nb": [[0.7, 2.85, 0.96], [8.42, 2.63, 2.96], [1.69, 10.61, 2.1], [4.21, 4.61, 1.85], [2.11, 7.85, 6.99], [1.93, 6.19, 3.33], [6.61, 6.19, 6.86], [9.31, 3.96, 8.3], [5.48, 6.42, 4.02], [8.36, 7.9, 4.77], [10.54, 9.25, 8.18], [5.03, 8.46, 9.06], [9.95, 5.94, 2.19], [1.91, 10.84, 9.38], [2.61, 2.96, 9.62], [6.36, 9.99, 3.23], [5.99, 3.76, 9.74], [8.21, 0.78, 8.31]], "O": [[7.41, 2.32, 1.41], [5.1, 0.6, 0.5], [9.31, 2.28, 9.36], [5.85, 0.79, 3.07], [5.17, 4.63, 0.09], [5.3, 9.41, 7.45], [2.64, 3.53, 0.38], [6.15, 9.67, 9.99], [10.81, 10.28, 1.92], [3.86, 10.45, 9.32], [2.64, 4.55, 8.72], [0.38, 4.56, 1.5], [4.1, 7.89, 10.72], [3.52, 7.39, 8.12], [6.81, 1.97, 9.94], [5.29, 6.51, 1.97], [4.5, 2.73, 1.93], [8.48, 0.09, 10.29], [6.23, 7.09, 8.64], [7.96, 9.87, 4.47], [0.62, 5.16, 4.36], [8.83, 7.27, 2.89], [0.0, 10.87, 9.01], [7.68, 7.85, 6.53], [5.34, 4.6, 3.4], [9.19, 4.33, 2.95], [10.58, 4.21, 6.72], [2.24, 1.34, 8.43], [1.19, 1.68, 2.33], [7.71, 4.35, 9.64], [5.28, 10.19, 4.9], [2.87, 6.17, 1.44], [3.13, 9.21, 6.08], [5.2, 7.59, 5.72], [0.52, 7.01, 2.33], [0.3, 7.19, 7.5], [5.11, 5.27, 5.86], [9.75, 6.7, 5.39], [1.83, 0.08, 0.13], [3.38, 0.39, 2.5], [10.16, 9.1, 4.32], [2.72, 4.43, 3.17], [0.8, 2.51, 10.14], [7.33, 2.82, 4.32], [1.3, 7.68, 4.89], [7.23, 6.08, 4.89], [7.95, 10.33, 2.05], [4.42, 2.28, 9.5], [3.59, 7.05, 3.78], [9.55, 1.18, 3.64], [9.01, 10.26, 7.56], [1.36, 10.35, 4.03], [6.58, 8.04, 3.66], [6.39, 0.52, 8.04], [10.02, 8.28, 9.58], [8.36, 2.17, 7.12], [10.4, 4.87, 9.29], [1.6, 8.98, 8.72], [0.59, 9.51, 6.44], [3.29, 3.25, 6.28], [2.44, 8.94, 1.76], [8.04, 5.16, 7.31], [9.5, 6.22, 0.51], [2.23, 5.92, 6.39], [5.38, 4.51, 8.1], [5.23, 9.22, 1.94], [9.92, 2.24, 1.03]], "Si": [[4.7, 1.16, 1.96], [0.62, 9.17, 4.85], [4.75, 9.12, 5.97]], "Ti": [[8.49, 1.73, 11.0], [3.63, 4.77, 6.99], [9.44, 10.5, 3.13], [0.07, 5.83, 6.05], [4.01, 7.86, 1.42], [5.39, 0.39, 9.81]]}}, "density": {"method": "The volume that VASP's r²SCAN+rVV10 gave after the learned potential's quench.", "known_error": "It was 4% from the measured density (root mean square) in 45 oxide glasses and dense films.", "g_per_cm3": 4.5}, "thermal_conductivity": {"method": "Calculated by the harmonic theory of Allen and Feldman, in r²SCAN+rVV10 without spin, by our plane-wave PAW DFT code. That relaxed the cell's atoms again at its volume, to 0.003 eV/Å, and found its force constants by perturbation theory, at 500 eV and Γ. They were interpolated to 4×4×4 wavevectors, with the long-ranged forces of the Born charges. A mode's diffusivity sums its couplings to the others by the heat flux, and we gave that sum's delta function a Gaussian's standard deviation of 1.2 meV, which is four spacings of the lower half of the modes. The modes have Bose–Einstein statistics, and the structure is frozen at every temperature. Anharmonicity, the long free paths of sound waves, any electrons' heat and a film's interfaces are left out.", "known_error": "It usually reads low, and it failed its check on films. For about 55 bulk oxide glasses at room temperature, it gave a median 0.8 of the measured value, and 0.65 to 1.1 for eight in ten. About a quarter of those were measured as diffusivities, which we multiplied by our own heat capacities. For 19 oxide and nitride films the median was 0.8 too, but that range was 0.5 to 1.6, and it predicted the changes between one laboratory's films no better than assuming none. In–Zn and In–Ga–Zn oxides read 0.45 to 0.75, and no oxide of Hf or Zr could be checked. Other temperatures are nearly unchecked, and the cold values can be much lower still, as Si₃N₄'s was at 100 K.", "cautions": ["Some of these results are doubtful; see the notes after them."], "at_300_k_w_per_m_k": 0.761, "along_x_y_and_z_at_300_k_w_per_m_k": [0.849, 0.716, 0.72], "by_temperature_w_per_m_k": {"100 K": 0.388, "150 K": 0.529, "200 K": 0.631, "250 K": 0.706, "300 K": 0.761, "400 K": 0.834, "500 K": 0.877, "600 K": 0.903}, "notes_on_the_results": {"cautions": ["In this cell, some interpolated modes away from Γ are imaginary, and are left out."]}}, "dielectric_response": {"method": "Perturbation theory in r²SCAN+rVV10 by our DFT code, on a shifted 2×2×2 mesh, with the ions' part from the harmonic modes at Γ. One soft mode can dominate that part in a cell.", "known_error": "These weren't themselves checked against measurements. In 356 oxide cells both constants were a median 2% above those of a method in VASP, whose static constant erred by about 25% against measured oxides. That one was 1.6 to 1.8 times too high for five of nine films with much La or Zr, and only 0.4 to 0.6 of the four highest measured constants, those of Nb₂O₅, SrTa₂O₆, LaLuO₃ and a bismuth borate.", "electronic_dielectric_constant": 4.38, "static_dielectric_constant": 25.2, "mean_born_charges_e": {"Ba": 2.97, "Nb": 5.86, "O": -2.38, "Si": 4.08, "Ti": 4.92}}, "run_times": ["r²SCAN+rVV10 relaxation, perturbation theory with a field and Allen–Feldman sums in our DFT code (98 atoms): 535 s on 16 vCPUs (AMD EPYC)."]}